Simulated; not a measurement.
{"formula": "Y2Al3", "space_group": "Fdd2", "property": "plasma frequency and Fermi velocity", "method": {"name": "r²SCAN", "program": "The DFT code and BoltzTraP2 26.3.1", "known_error": "In our tests on 28 metals, its plasma frequencies missed the measured ones by 13% in the median and were mostly too high, most of all in the magnets Fe and FeSn, at 1.7 and 2.6 times the measured."}, "notes": ["BoltzTraP2 interpolated the bands from 433 irreducible k-points. The sums over the Fermi surface are at 300 K, without spin–orbit coupling. The plasma frequency is Drude's, unscreened. All electrons are taken to have one mean free path λ, which isn't calculated. Correlations that make electrons heavier are left out.", "These are the figures of the magnetic order that is given, and can change much with that order."], "caution": "The crystal's structure or ground state is in some doubt; see the notes after the results.", "structure": {"cell": {"a": 10.136, "b": 15.065, "c": 5.906}, "sites": [["Y", "16b", 0.0777, 0.1986, 0], ["Al", "8a", 0, 0, 0.1859], ["Al", "16b", 0.0734, 0.1207, 0.5024]], "relaxed_in": "r²SCAN", "starting_structure": "a calculated one from the Alexandria database"}, "values": {"plasma_frequency_eV": 2.67, "rms_fermi_velocity_1e5_m_per_s": 2.93, "resistivity_times_mean_free_path_1e-16_ohm_m2": 21.9, "lowest_plasma_frequency_eV": 1.99, "highest_plasma_frequency_eV": 3.06, "resistivity_times_mean_free_path_along_best_axis_1e-16_ohm_m2": 17.4, "resistivity_times_mean_free_path_along_worst_axis_1e-16_ohm_m2": 37.1, "spin_polarisation_of_current_percent": 10}, "ground_state": {"method": "r²SCAN", "program": "dft", "energy_above_hull_meV_per_atom": 44, "magnetic_order": "ferromagnetic", "kind_of_order_is_decided_in_this_method": false}, "notes_on_the_results": {"notes": ["The plasma frequency is 3.06 eV along a, 2.85 along c and 1.99 along b, with a root mean square of 2.67.", "The resistivity times λ is 17.4 × 10⁻¹⁶ Ω m² along a, 18.9 along c and 37.1 along b, with a harmonic mean of 21.9.", "The mean plasma frequency is 1.98 eV for the majority spin and 1.80 eV for the minority spin, which add in squares. In these sums the two spins have 0.42 and 0.30 states per eV and atom, with root-mean-square velocities of 2.83 and 3.06 × 10⁵ m/s. With one relaxation time, the current's spin polarisation is 10%, in favour of the majority spin.", "The remaining notes are on the crystal's structure and ground state.", "DFT often gives a metal weak moments that the real one lacks, so this one's may not be real."]}, "run_times": {"this_property": ["r²SCAN single point with band energies, 5 runs (10 atoms, 448 k-points, spin-polarised): from 35 s (bands at 180 k-points) to 53 s (bands at 433 k-points) on 16 vCPUs (AMD EPYC), summing to 3.7 min.", "BoltzTraP2, band interpolation and Boltzmann transport, 3 runs (10 atoms, 12 bands): from 4 s (72 irreducible k-points) to 6 s (433 irreducible k-points) on 4 vCPUs (AMD EPYC), summing to 14 s.", "Together these used 60 vCPU-minutes."]}}